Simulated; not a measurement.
{"formula": "YbAuIn", "space_group": "P-62m", "property": "dilute substitutional solute", "of": {"solute": "Mn"}, "method": {"name": "r²SCAN supercell, relaxed in a fixed cell and corrected for its strain", "program": "dft", "known_error": "In pure non-magnetic metals, plain r²SCAN missed 22 measured heats of solution by 0.13 eV on average and up to 0.5, 32 changes of volume by 0.6 Å³ and up to 3.8, with transition metals' the worst, and 18 bindings with a vacancy by 0.07 eV and up to 0.2, and all three heats at saturation were 0.3 to 0.7 eV too high; no compound was checked."}, "notes": ["One atom of Mn took the place of one of Au or In or Yb in a supercell of 54 atoms that repeats every 11.1 Å, and the atoms were relaxed in the fixed cell. Each of four unlike sites was calculated.", "An element's sites are numbered in the order in which the structure lists them.", "The values leave out spin–orbit coupling.", "The remaining notes are on the crystal's structure and ground state.", "r²SCAN binds trivalent Yb too weakly, by about 0.6 eV for each Yb atom beyond its usual error, and divalent YbCl₂ by 0.4, in our tests against measurement. It also puts Yb's filled 4f levels too high, which narrows the gap of a compound of divalent Yb or closes it."], "caution": "The crystal's structure or ground state is in some doubt; see the notes after the results.", "values": {"replaces": "Au", "site": ["Au", "1a", 0, 0, 0], "heat_of_solution_from_its_element_eV": 0.13, "chemical_potential_of_the_replaced_atom_for_that_heat_from_its_element_eV": -1.16, "heat_of_solution_at_saturation_eV": 0.13, "change_of_volume_Å3_per_solute_atom": -0.6, "solute_moment_μB": 3.8}, "structure": {"cell": {"a": 7.733, "c": 3.998}, "sites": [["Yb", "3f", 0.4061, 0, 0], ["Au", "1a", 0, 0, 0], ["Au", "2d", "1/3", "2/3", 0.5], ["In", "3g", 0.7397, 0, 0.5]], "relaxed_in": "r²SCAN", "starting_structure": "a measured one from the Crystallography Open Database"}, "ground_state": {"method": "r²SCAN", "program": "dft", "energy_above_hull_meV_per_atom": 0, "magnetic_order": "none"}, "notes_on_the_results": {"notes": ["Its heat of solution on Au1 is 0.13 eV, counted from antiferromagnetic δ-Mn (space group Im-3m, lower in r²SCAN than its usual form). That is for the growth of the host that favours the solute most, with a chemical potential, counted from the element at 0 K, of −1.16 eV for Au, in equilibrium with solid YbIn from the Materials Project. The heat would be 0.26 eV on In, 0.34 eV on Yb and 0.85 eV on Au2, in the growth that favours each. So those differences needn't be site preferences. The Mn prefers the site of Au1 to that of In by 0.14 eV where the host is grown poorest in Au, the site of Au1 to that of In by 0.13 eV where it is poorest in In, and the site of Yb to that of In by 0.20 eV where it is poorest in Yb. None of the compounds of Mn that were calculated would form first in that growth, so the heat at saturation is the same. The higher the heat at saturation, the less dissolves.", "With the Mn on Au1, relaxing moves the nearest atoms: 6 In by 0.04 Å inwards; 3 Yb by 0.02 Å outwards. The Mn stays on the site, and as nearest neighbours has 6 In at 2.79 Å and 3 Yb at 3.16 Å. By the cell's stress and the host's bulk modulus, each atom of Mn would shrink the crystal by 0.6 Å³, or 3% of a mean atom's volume. The Mn has a moment of 3.84 μB. A real solute's may fluctuate or be screened, which this calculation can't show, and its size and heat depend on it. The cell has a net moment of 4.09 μB, along the solute's. The host's largest moments, up to 0.11 μB, are on 3 Yb at 3.1 Å from the solute's site.", "On In the Mn would change the volume by −4.0 Å³, has a moment of 4.27 μB, and has 4 Au at 2.74 to 2.84 Å and 2 Yb at 3.31 Å. On Yb it would change the volume by −9.6 Å³, has a moment of 4.48 μB, and has 5 Au at 2.96 to 3.03 Å and 6 In at 3.25 to 3.30 Å. On Au2 it would change the volume by +1.4 Å³, has a moment of 4.08 μB, and has 3 In at 2.83 Å and 6 Yb at 3.14 Å.", "No site between the atoms was calculated. Each cell was relaxed again after the Mn had been pushed 0.3 Å off its place, so that no symmetry could hold it. That gained no more than 0.02 eV. A lower form may still have been missed. Zero-point motion and the entropy of vibrations are left out.", "The remaining notes are on the crystal's structure and ground state.", "Learned potentials relaxed some other structures of this formula and put them higher, and DFT didn't calculate them, so one may still be lower.", "Spin–orbit coupling takes the ground state's density of states at the Fermi level from 0.95 to 1.69 per eV per atom. So large a change may come from a sharp peak, and is then unreliable."]}, "run_times": {"this_property": ["Choice of a supercell: 2 s on 16 vCPUs (Intel Xeon).", "r²SCAN single point, 11 runs: from 49 s (9 atoms, 1,050 k-points) to 17 min (54 atoms, 175 k-points, spin-polarised) on 16 vCPUs, summing to 52 min.", "r²SCAN relaxation in a fixed cell, 16 runs (54 atoms, 3×3×3 k-mesh): from 34 s (3 steps) to 11 min (spin-polarised, 5 steps) on 16 vCPUs, summing to 61 min.", "Together these used 30 vCPU-hours.", "Its runs, timed or not, include those on the perfect crystal, but not any shared ones behind its elements' energies and its competing phases."]}}